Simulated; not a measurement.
{"formula": "SrLa2SnN", "space_group": "P4/mmm", "property": "Bader charges", "method": {"name": "r²SCAN+rVV10, with Bader's analysis of the density", "program": "our DFT code", "known_error": "In our tests on over 100 crystals, our DFT code's and VASP's mean charges of an element differed by 0.01 e in the median, and by about 0.3 e at most, in perchlorates, where our DFT code's match a calculation with all the electrons."}, "notes": ["A Bader charge is not an oxidation state: in a salt it's usually smaller, and in an alloy it also counts how the atoms share the space.", "Our own script averages the atoms' charges, and gives any maximum of the density on a bond between two like atoms of a non-metal or metalloid to those atoms.", "Electrons between the atoms, as in an electride, count as an atom's unless the density has a maximum there.", "The values leave out spin–orbit coupling."], "values": {"mean_charges_e": {"Sr": 1.29, "La": 1.35, "Sn": -2.12, "N": -1.87}, "mean_basin_volumes_Å3": {"Sr": 19.3, "La": 24.9, "Sn": 48.6, "N": 16.2}}, "structure": {"cell": {"a": 5.075, "c": 5.201}, "sites": [["Sr", "1a", 0, 0, 0], ["La", "2e", 0, 0.5, 0.5], ["Sn", "1c", 0.5, 0.5, 0], ["N", "1b", 0, 0, 0.5]], "relaxed_in": "r²SCAN+rVV10", "starting_structure": "a calculated one from the Alexandria database"}, "ground_state": {"method": "r²SCAN+rVV10", "program": "our DFT code", "energy_above_hull_meV_per_atom": 24, "magnetic_order": "none"}, "run_times": {"this_property": ["Our DFT code, r²SCAN+rVV10 single point with Bader charges (5 atoms, 640 k-points): 17 s on 4 vCPUs (AMD EPYC)."]}}